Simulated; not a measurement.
{"formula": "Zr8C3ON4", "space_group": "R-3m", "property": "orbital make-up of the electronic states", "method": {"name": "r²SCAN, with Löwdin's projections of the states", "program": "our DFT code", "known_error": "In our tests on 61 crystals, our DFT code and VASP agreed within 0.05 eV on a centre and 1 point on a share nine times in ten, but another choice of orbitals often changes a share by 10 to 60% of itself, and typically moves a centre by 0.1 eV, or by 0.3 for an early metal's d and 0.7 for a metal's p."}, "notes": ["Our DFT code projects the states on free atoms' orbitals, made orthogonal by Löwdin's method, and our own script averages over energy, so counts and shares are approximate.", "A shell's centre is the mean energy of the middle 80% of its filled states, over all its element's atoms, and its marks are the means around their 10% and 90% points. Its count includes its share of the bonds, so a formally empty shell has one too.", "What a shell has below the lowest energy that is counted, as in the 2s bands of N, O and F, is left out, so its count can be short.", "Energies are from the Fermi level, and states are counted down to −12 eV. A shell may have gaps between its marks, so its centre is a mean and needn't be a level. Weight in a distant band can pull a mark far out, and the centre too.", "Densities of states are of both spins, and are converged to about 5%, except beside narrow peaks and in dips. Those at the Fermi level are averaged over about 0.1 eV, so beside a steep edge they take in its tail.", "The rest of the states lies in shells that aren't named, such as most elements' outer s, or in no orbital, as between the atoms. Most metals' empty p shells aren't projected on, so their neighbours' counts and shares take in part of that weight."], "structure": {"cell": {"a": 6.562, "c": 16.024}, "sites": [["Zr", "6c", 0, 0, 0.2495], ["Zr", "18h", 0.1614, 0.8386, 0.0826], ["C", "9d", 0.5, 0, 0.5], ["O", "3b", 0, 0, 0.5], ["N", "3a", 0, 0, 0], ["N", "9e", 0.5, 0, 0]], "relaxed_in": "r²SCAN", "starting_structure": "a calculated one from the Alexandria database"}, "values": {"filled_shells": {"Zr 4d": {"electrons_per_atom": 2.6, "centre_eV": -4.05, "lower_mark_eV": -7.9, "upper_mark_eV": -0.7}, "C 2p": {"electrons_per_atom": 3.3, "centre_eV": -3.59, "lower_mark_eV": -5.3, "upper_mark_eV": -2.2}, "O 2p": {"electrons_per_atom": 4.9, "centre_eV": -6.76, "lower_mark_eV": -7.4, "upper_mark_eV": -4.9}, "N 2p": {"electrons_per_atom": 4.2, "centre_eV": -5.05, "lower_mark_eV": -6.2, "upper_mark_eV": -3.0}}, "states_at_the_fermi_level_per_eV_per_atom": 0.27, "mean_states_per_eV_per_atom_in_ranges_from_the_fermi_level": {"−1.5 to 0 eV": 0.21, "−0.3 to 0 eV": 0.24, "0 to 0.3 eV": 0.27, "0 to 1.5 eV": 0.34}, "shares_at_the_fermi_level_percent": {"Zr 4d": 79, "N 2p": 9, "C 2p": 7, "O 2p": 2, "the rest": 3}, "states_at_the_fermi_level_per_eV_per_atom_of_its_element": {"Zr 4d": 0.42, "C 2p": 0.096, "O 2p": 0.082, "N 2p": 0.099}}, "ground_state": {"method": "r²SCAN", "program": "our DFT code", "energy_above_hull_meV_per_atom": 20, "magnetic_order": "none"}, "notes_on_the_results": {"notes": ["Within 1.5 eV of the Fermi level the density of states, per eV and atom and averaged over about 0.1 eV, is highest (0.41) at the upper end of that range. Within 1.5 eV of the Fermi level it is lowest (0.14) at −1.45 eV."]}, "run_times": {"this_property": ["Our DFT code, r²SCAN single point with density of states (16 atoms, 7×7×7 k-mesh, 12×12×12 k-mesh for the density of states): 25 s on 16 vCPUs (AMD EPYC)."]}}